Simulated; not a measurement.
{"formula": "CrIr5", "space_group": "Cmmm", "property": "Mössbauer parameters", "of": {"nucleus": "193Ir"}, "method": {"name": "r²SCAN", "program": "dft", "known_error": "These runs use the DFT code's usual PAW data, as the ground state did."}, "notes": ["The hyperfine field rests on the calculated magnetic order, leaves out its orbital and dipolar parts, which can be as large, and isn't given as a value. It has hardly been tested at this nucleus, and may be several times off.", "Spin–orbit coupling is left out, which can move the gradients at and beside Ir. In our tests it moved some heavy elements' by next to nothing, and Bi's in Bi₂Se₃ by over half.", "The gradients are those of the magnetic state, whose order, uneven filling of the orbitals or slight distortion can give a site a gradient or an asymmetry that the structure's symmetry forbids.", "Where the asymmetry is near 1, the signs and Vzz's axis say little.", "The remaining notes are on the crystal's structure and ground state.", "r²SCAN puts the magnetic metals Cr, Fe and Co too low in energy beside many of their compounds, so one that has been made can seem unstable, most of all where that element is among its competing phases.", "r²SCAN can give a metal moments that are too large, or that the real one lacks, and can choose the wrong order."], "caution": "Some of these results are doubtful; see the notes after them.", "structure": {"cell": {"a": 3.816, "b": 11.463, "c": 3.821}, "sites": [["Cr", "2a", 0, 0, 0], ["Ir", "2c", 0.5, 0, 0.5], ["Ir", "4i", 0, 0.3367, 0], ["Ir", "4j", 0, 0.1656, 0.5]], "relaxed_in": "r²SCAN", "starting_structure": "a calculated one from the Alexandria database"}, "values": {"sites": {"Ir1": {"isomer_shift_mm_per_s": 0.61, "quadrupole_splitting_mm_per_s": -1.03, "Vzz_1e21_V_per_m2": -6.4, "asymmetry": 0.52, "Vzz_axis": "along b", "contact_hyperfine_field_T": null}, "Ir2": {"isomer_shift_mm_per_s": 0.39, "quadrupole_splitting_mm_per_s": 0.51, "Vzz_1e21_V_per_m2": 2.92, "asymmetry": 0.88, "Vzz_axis": "along b", "contact_hyperfine_field_T": null}, "Ir3": {"isomer_shift_mm_per_s": 0.36, "quadrupole_splitting_mm_per_s": -0.6, "Vzz_1e21_V_per_m2": -3.48, "asymmetry": 0.87, "Vzz_axis": "along a", "contact_hyperfine_field_T": null}}, "mean_isomer_shift_mm_per_s": 0.42}, "ground_state": {"method": "r²SCAN", "program": "dft", "energy_above_hull_meV_per_atom": 22, "magnetic_order": "ferromagnetic"}, "notes_on_the_results": {"notes": ["The parameters are for atoms at rest. Velocities are for the γ ray of 73 keV. The splitting has the sign of eQVzz, for the ground level's tabulated quadrupole moment Q of +751 mb (Stone, IAEA, INDC(NDS)-0833, 2021). A site's number counts its element's sites in the structure's order.", "At Ir1 the calculation gives a contact hyperfine field of −24.2 T, counted as positive along the crystal's net spin moment.", "At Ir2, a coarser mesh of k-points changes the quadrupole splitting by 0.02 mm/s.", "At Ir2 the calculation gives a contact hyperfine field of −29.0 T, counted as positive along the crystal's net spin moment.", "At Ir3 the calculation gives a contact hyperfine field of −20.4 T, counted as positive along the crystal's net spin moment.", "By Löwdin's projections in the DFT code, Ir1's d orbitals hold 7.85 electrons, and dxy + dx²−y² − (dxz + dyz)/2 − dz² is +0.06, with z along the axis of Vzz; Ir2's d orbitals hold 7.87 electrons, and dxy + dx²−y² − (dxz + dyz)/2 − dz² is −0.02, with z along the axis of Vzz; Ir3's d orbitals hold 7.88 electrons, and dxy + dx²−y² − (dxz + dyz)/2 − dz² is +0.03, with z along the axis of Vzz. These counts move charge from anions to cations, so they compare only between sites with like neighbours, and to about 0.03 electron. A positive imbalance makes Vzz more positive, but uneven p orbitals, which aren't counted, often outweigh it.", "The isomer shift is against Ir metal, from the density at the nucleus by a straight line that is fitted to the measured shifts of 7 sites. So few sites make the known error itself unsure, and five of them are complex ions, which we calculated in salts of our own choice."]}, "run_times": {"this_property": ["r²SCAN single point with electric field gradients (6 atoms, 4,500 k-points, spin-polarised): 90 s on 16 vCPUs (Intel Xeon).", "r²SCAN single point with electric field gradients on a coarser k-mesh as a check (6 atoms, 2,112 k-points, spin-polarised): 4.3 min on 4 vCPUs (Intel Xeon).", "r²SCAN single point (6 atoms, 1,280 k-points, spin-polarised): 27 s on 16 vCPUs (AMD EPYC).", "Together these used 48 vCPU-minutes."]}}